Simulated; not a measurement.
{"material": "amorphous La₅₀Bi₃₉Hf₁₁ oxide", "nominal_atomic_percent": {"Bi": 15.26, "Hf": 4.31, "La": 19.57, "O": 60.86}, "how_its_cells_were_made": "The learned potential PET-MAD-S 1.6 cooled 6 melts of about 98 atoms (starting temperature 4100 to 4400 K) at 89 to 280 K/ps, with its pressure corrected to DFT's, to 45% of their starting temperature, and then to 300 K in a few ps. VASP, in r²SCAN+rVV10 without spin, then relaxed each glass's atoms and volume at 0 K. Springs kept the hot anions from pairing. So fast a quench leaves more disorder than a real glass has, and the composition may really crystallise or unmix.", "cell": "Number 1 of 6. One cell's values scatter about the glass's.", "atoms_in_the_cell": {"Bi": 15, "Hf": 4, "La": 19, "O": 59}, "structure": {"method": "A learned potential's quench, last relaxed in r²SCAN+rVV10 by our DFT code.", "cubic_cell_side_angstrom": 12.125, "positions_angstrom": {"Bi": [[8.18, 5.96, 0.65], [2.02, 6.41, 10.1], [9.82, 11.91, 8.09], [4.31, 1.08, 5.9], [10.32, 2.33, 5.36], [2.77, 8.63, 5.03], [6.19, 1.77, 0.51], [7.75, 2.87, 9.88], [8.6, 6.39, 4.91], [3.01, 4.2, 6.48], [5.94, 7.64, 2.92], [12.05, 11.97, 2.08], [9.8, 5.65, 8.33], [11.98, 6.17, 4.8], [8.44, 12.1, 3.24]], "Hf": [[6.55, 3.68, 7.01], [9.84, 2.96, 1.44], [12.11, 8.7, 7.3], [7.97, 9.17, 0.49]], "La": [[0.34, 5.4, 0.99], [6.25, 11.62, 9.27], [4.72, 8.92, 11.32], [10.82, 8.49, 2.27], [9.31, 9.88, 5.37], [6.97, 3.4, 3.55], [1.76, 2.53, 3.11], [3.11, 9.78, 8.35], [4.19, 5.19, 1.33], [0.23, 2.36, 11.23], [11.94, 9.48, 11.06], [9.42, 12.05, 11.67], [8.38, 8.68, 9.15], [5.3, 6.6, 8.2], [3.94, 3.02, 9.92], [5.16, 11.28, 2.59], [5.97, 9.74, 6.17], [2.18, 8.39, 1.49], [2.72, 11.78, 11.91]], "O": [[10.07, 5.12, 1.21], [10.04, 5.57, 6.25], [4.19, 10.12, 4.5], [9.87, 9.81, 0.39], [8.53, 7.58, 11.28], [8.41, 0.78, 9.67], [3.73, 2.43, 7.47], [10.16, 10.66, 9.76], [10.6, 7.63, 8.31], [1.1, 4.5, 11.06], [3.71, 7.8, 9.51], [7.75, 8.02, 5.88], [7.43, 4.69, 5.58], [0.91, 9.09, 8.94], [10.63, 7.85, 4.76], [7.9, 6.41, 8.4], [6.14, 2.1, 5.86], [6.19, 7.92, 0.83], [4.1, 8.17, 6.59], [3.94, 7.16, 2.72], [4.01, 9.86, 1.28], [9.98, 2.42, 11.57], [7.13, 10.7, 4.44], [0.57, 7.04, 2.99], [12.12, 7.63, 0.32], [3.05, 6.62, 11.99], [4.87, 3.34, 0.05], [9.6, 0.35, 5.23], [0.03, 2.13, 4.49], [0.88, 7.1, 6.32], [11.95, 2.99, 1.38], [2.23, 1.53, 10.55], [1.62, 9.74, 6.41], [9.37, 2.99, 3.58], [2.1, 9.52, 11.48], [6.35, 5.59, 2.63], [11.97, 12.0, 12.01], [7.85, 3.41, 1.39], [5.99, 4.24, 8.87], [9.74, 0.92, 1.64], [5.76, 1.63, 2.63], [2.23, 4.52, 2.11], [8.12, 10.76, 7.59], [8.56, 7.64, 1.96], [7.37, 10.83, 1.55], [4.78, 0.26, 0.47], [1.98, 0.54, 1.93], [7.24, 10.06, 10.95], [3.38, 3.0, 4.79], [8.29, 3.08, 7.86], [10.9, 10.23, 6.99], [9.86, 10.51, 3.22], [4.23, 10.83, 10.12], [3.28, 5.13, 8.98], [6.11, 8.91, 8.54], [0.52, 9.97, 1.95], [5.91, 1.73, 9.88], [4.84, 11.57, 7.31], [4.91, 4.98, 6.44]]}}, "density": {"method": "The volume that VASP's r²SCAN+rVV10 gave after the learned potential's quench.", "known_error": "It was 4% from the measured density (root mean square) in 45 oxide glasses and dense films.", "g_per_cm3": 6.92}, "thermal_conductivity": {"method": "Calculated by the harmonic theory of Allen and Feldman, in r²SCAN+rVV10 without spin, by our plane-wave PAW DFT code. That relaxed the cell's atoms again at its volume, to 0.003 eV/Å, and found its force constants by perturbation theory, at 500 eV and Γ. They were interpolated to 4×4×4 wavevectors, with the long-ranged forces of the Born charges. A mode's diffusivity sums its couplings to the others by the heat flux, and we gave that sum's delta function a Gaussian's standard deviation of 0.79 meV, which is four spacings of the lower half of the modes. The modes have Bose–Einstein statistics, and the structure is frozen at every temperature. Anharmonicity, the long free paths of sound waves, any electrons' heat and a film's interfaces are left out.", "known_error": "It usually reads low, and it failed its check on films. For about 55 bulk oxide glasses at room temperature, it gave a median 0.8 of the measured value, and 0.65 to 1.1 for eight in ten. About a quarter of those were measured as diffusivities, which we multiplied by our own heat capacities. For 19 oxide and nitride films the median was 0.8 too, but that range was 0.5 to 1.6, and it predicted the changes between one laboratory's films no better than assuming none. In–Zn and In–Ga–Zn oxides read 0.45 to 0.75, and no oxide of Hf or Zr could be checked. Other temperatures are nearly unchecked, and the cold values can be much lower still, as Si₃N₄'s was at 100 K.", "at_300_k_w_per_m_k": 0.523, "along_x_y_and_z_at_300_k_w_per_m_k": [0.535, 0.552, 0.481], "by_temperature_w_per_m_k": {"100 K": 0.296, "150 K": 0.387, "200 K": 0.451, "250 K": 0.494, "300 K": 0.523, "400 K": 0.557, "500 K": 0.575, "600 K": 0.586}}, "dielectric_response": {"method": "Perturbation theory in r²SCAN+rVV10 by our DFT code, on a shifted 2×2×2 mesh, with the ions' part from the harmonic modes at Γ. One soft mode can dominate that part in a cell.", "known_error": "These weren't themselves checked against measurements. In 356 oxide cells both constants were a median 2% above those of a method in VASP, whose static constant erred by about 25% against measured oxides. That one was 1.6 to 1.8 times too high for five of nine films with much La or Zr, and only 0.4 to 0.6 of the four highest measured constants, those of Nb₂O₅, SrTa₂O₆, LaLuO₃ and a bismuth borate.", "electronic_dielectric_constant": 4.28, "static_dielectric_constant": 20.1, "mean_born_charges_e": {"Bi": 3.44, "Hf": 4.72, "La": 4.14, "O": -2.53}}, "notes_on_the_results": {"remarks": ["1 of the 6 melts showed Bragg peaks at first, and ended amorphous only when cooled again, faster."]}, "run_times": ["r²SCAN+rVV10 relaxation, perturbation theory with a field and Allen–Feldman sums in our DFT code (97 atoms): 1,050 s on 16 vCPUs (AMD EPYC)."]}